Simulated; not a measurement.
{"formula": "SrSbAs", "space_group": "Cmm2", "property": "Bader charges", "method": {"name": "r²SCAN+rVV10, with Bader's analysis of the density", "program": "our DFT code", "known_error": "In our tests on over 100 crystals, our DFT code's and VASP's mean charges of an element differed by 0.01 e in the median, and by about 0.3 e at most, in perchlorates, where our DFT code's match a calculation with all the electrons."}, "notes": ["A Bader charge is not an oxidation state: in a salt it's usually smaller, and in an alloy it also counts how the atoms share the space.", "Our own script averages the atoms' charges, and gives any maximum of the density on a bond between two like atoms of a non-metal or metalloid to those atoms.", "Electrons between the atoms, as in an electride, count as an atom's unless the density has a maximum there.", "The values leave out spin–orbit coupling."], "caution": "The crystal's structure or ground state is in some doubt; see the notes after the results.", "structure": {"cell": {"a": 4.29, "b": 18.147, "c": 4.433}, "sites": [["Sr", "4e", 0, 0.1504, 0], ["Sb", "2a", 0, 0, 0.4959], ["Sb", "2b", 0, 0.5, 0.0546], ["As", "4e", 0, 0.2871, 0.4996]], "relaxed_in": "r²SCAN+rVV10", "starting_structure": "a calculated one from the Alexandria database"}, "values": {"mean_charges_e": {"Sr": 1.41, "Sb": -0.55, "As": -0.86}, "mean_basin_volumes_Å3": {"Sr": 19.7, "Sb": 35.5, "As": 31.1}}, "ground_state": {"method": "r²SCAN+rVV10", "program": "our DFT code", "energy_above_hull_meV_per_atom": 6, "magnetic_order": "none"}, "notes_on_the_results": {"notes": ["The remaining notes are on the crystal's structure and ground state.", "The crystal lies 6 meV per atom above another structure of this formula, one from Alexandria in space group P2_1/m."]}, "run_times": {"this_property": ["Our DFT code, r²SCAN+rVV10 single point with Bader charges (6 atoms, 540 k-points): 76 s on 4 vCPUs (Intel Xeon)."]}}